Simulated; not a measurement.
{"material": "amorphous SiO₂/largely crystalline HfO₂ with an oxide layer of 50% Li and 50% Ti", "family": "dipole layers between amorphous silica and largely crystalline hafnia", "design": {"dopant": "Li", "codopant": "Ti", "share": 50}, "added_cations_1e14_per_cm2": {"Li": 3.63, "Ti": 3.63}, "method": "Learned potentials made this structure. NEP89 quenched the two films, and PET-MAD relaxed them, and then, with every mass set to 25 u, melted the middle of the stack at 5000 K, held it at 3200 K for 4.5 ps, cooled it to 1400 K in 9 ps and then to 100 K, and relaxed it. r²SCAN at 500 eV (PAW, Γ point, dipole correction) then relaxed it for up to 12 steps, towards 0.12 eV/Å. Atoms tagged 0 stayed where the potentials put them, and those tagged 2 moved as one body. The undoped stacks' and crystalline oxides' values were calculated beforehand in the DFT code, with the same PAW files. A threshold shift is the vacuum step of a blank, which is the same stack with a layer of HfO₂, less this stack's.", "check_against_measurements": "This method missed its check: for six elements, differences between mean shifts were 0.32 V off, where 0.25 was allowed and predicting no change gives 0.44. That supports a large change's direction, and not its size. The other quantities are unchecked. No measured shift was compared for Li. Measured with Ti alone, in other stacks: about +0.25 V for 1 nm of its oxide (Maeng et al., Applied Physics Letters 96, 082905, 2010).", "limits": "There is no silicon channel, gate metal or fixed charge, and the layer was put at the interface by hand. The potentials have no explicit long-range electrostatics. PET-MAD's energies favour large dipoles more than r²SCAN's do, so it probably exaggerates differences between layers. The slab's free faces can set its gap. The melt's height is fixed by an assumed volume for each oxide, which the added thickness mostly repeats.", "note": "This is one small glass. Its step scatters from glass to glass by 0.6 to 1.2 V, depending on the layer, so only the mean of many is a prediction. A state's shares are as the DFT code divides it among the atoms, and another division would give other shares.", "zero_of_the_shifts": "The blank only adds HfO₂ to HfO₂, which should shift nothing, yet its vacuum step lies 0.26 ± 0.05 V from that of the stack with no layer, for an unknown cause. So the zero of these shifts is unsure by about that much, and those from the blank were mostly more negative than the measured ones.", "threshold_shift_of_all_cells_V": {"mean": -0.652, "standard_error": 0.075, "cells": 128, "mean_from_the_stack_with_no_layer": -0.387}, "r2SCAN": {"vacuum_step_hafnia_less_silica_eV": -0.474, "slab_gap_eV": 3.057, "highest_filled_state_shares": {"Si": 0.0, "O": 0.95, "Hf": 0.05, "Li": 0.0, "Ti": 0.0}, "lowest_empty_state_shares": {"Si": 0.02, "O": 0.2, "Hf": 0.01, "Li": 0.0, "Ti": 0.77}, "threshold_shift_V": -0.999, "largest_force_left_eV_per_angstrom": 0.172, "dopants": {"Li": {"effective_coordination_number": 2.48, "oxygen_bond_angstrom": 1.93, "share_of_its_oxygens_on_Si": 0.62, "share_of_its_oxygens_on_Hf": 0.5}, "Ti": {"effective_coordination_number": 4.14, "oxygen_bond_angstrom": 1.843, "share_of_its_oxygens_on_Si": 0.38, "share_of_its_oxygens_on_Hf": 0.62}}, "Si_O_Si_bridges": 40, "oxygens_on_one_Si": 16, "O_O_bonds": 0}, "structure_from_the_learned_potentials": {"cell_angstrom": [10.5, 10.5, 28.0], "elements": "Si Si O O O O O Si O O Si O O O Si O O O Si O O Si Si O O O O Si O O O O Si O Si O Si O Si O O O O O Si O Si Si Si O O Si Si O O O O O O Si O O O O O Si O Si Si O Si O O O O Hf O Hf Hf Hf O O O O O O Hf Hf Hf O O O Hf Hf Hf O O O O O Hf O O O O Hf Hf O O Hf O Hf O O O Hf Hf O O O Hf Hf O O Hf O Hf Hf O Hf O Hf O O O O O O O O O O O O Li O O Li Ti O O Ti Li O Ti Li O O O Ti O O", "tags": "000111010100000011001001000110110001111011011111100000000101101100010110222122122112112112122112112122221111222212121212121111222122111111112222111111111111111111", "positions_angstrom": [[7.484, 8.54, 6.132], [7.099, 0.85, 6.12], [1.597, 6.34, 5.789], [4.611, 10.357, 11.6], [5.875, 2.36, 11.27], [8.272, 8.746, 15.759], [4.735, 9.194, 8.798], [3.193, 9.513, 11.718], [6.748, 2.186, 5.254], [7.516, 4.253, 12.068], [2.865, 2.581, 6.256], [6.34, 3.605, 7.364], [8.898, 7.745, 6.178], [1.711, 3.65, 5.82], [1.023, 4.974, 6.431], [5.766, 0.5, 7.02], [3.241, 6.406, 14.545], [4.966, 4.594, 13.803], [5.43, 6.338, 5.895], [4.28, 2.982, 5.616], [7.988, 2.764, 9.9], [6.027, 9.98, 8.27], [9.657, 0.68, 7.95], [9.998, 2.99, 11.498], [5.428, 6.012, 7.51], [2.886, 7.628, 7.746], [1.308, 4.886, 8.033], [3.376, 4.87, 13.876], [1.466, 5.914, 10.336], [9.919, 5.189, 6.239], [6.399, 0.295, 9.657], [9.836, 5.983, 12.744], [6.574, 5.019, 8.147], [10.076, 2.051, 8.745], [5.82, 3.424, 5.823], [1.848, 3.166, 10.39], [5.255, 0.999, 10.634], [2.758, 4.92, 12.356], [9.622, 7.622, 12.69], [6.456, 7.503, 5.465], [3.944, 1.546, 9.875], [9.76, 4.666, 9.559], [7.07, 8.876, 7.68], [3.513, 8.201, 12.62], [6.873, 3.554, 10.758], [6.397, 4.735, 9.729], [2.455, 4.692, 10.818], [7.728, 6.048, 17.931], [3.807, 7.916, 14.208], [3.097, 2.569, 7.856], [2.08, 8.963, 5.66], [1.762, 10.338, 6.49], [2.645, 7.499, 6.141], [8.332, 1.097, 7.14], [2.472, 10.2, 7.934], [7.482, 9.965, 5.32], [10.321, 6.966, 8.19], [2.617, 8.969, 10.228], [4.007, 6.961, 5.452], [0.427, 5.692, 9.106], [2.033, 10.369, 12.471], [2.395, 1.121, 5.736], [9.531, 10.062, 9.072], [3.758, 4.371, 9.846], [0.201, 0.15, 6.82], [9.241, 6.435, 7.068], [7.943, 5.784, 7.76], [9.572, 3.065, 9.892], [3.154, 8.936, 8.668], [2.942, 9.039, 15.036], [3.175, 2.877, 9.412], [5.884, 4.93, 5.167], [5.505, 4.125, 20.816], [5.507, 7.626, 20.81], [8.032, 0.632, 21.01], [0.272, 7.603, 18.732], [8.03, 7.63, 21.007], [4.248, 0.625, 22.393], [5.036, 0.758, 18.654], [9.498, 4.128, 22.405], [2.778, 7.622, 21.0], [4.272, 5.85, 18.936], [6.81, 5.928, 19.286], [0.258, 0.638, 20.812], [6.984, 7.422, 17.386], [1.457, 5.9, 19.182], [4.25, 4.123, 22.399], [8.874, 1.59, 15.056], [2.693, 9.218, 17.285], [5.538, 2.377, 22.773], [0.082, 8.256, 13.915], [0.254, 4.126, 20.822], [9.498, 7.629, 22.394], [6.154, 4.446, 15.377], [0.408, 4.011, 18.682], [3.099, 2.371, 22.828], [1.434, 9.293, 18.994], [4.399, 1.841, 15.123], [0.29, 9.38, 22.756], [4.16, 2.644, 18.251], [1.667, 9.376, 21.289], [0.256, 7.624, 20.812], [2.782, 0.628, 21.003], [3.1, 9.373, 22.814], [9.335, 6.032, 18.163], [0.242, 1.034, 17.821], [5.522, 4.072, 18.662], [4.152, 9.386, 18.904], [8.349, 5.884, 22.827], [9.502, 0.629, 22.397], [5.509, 0.636, 20.814], [1.662, 2.376, 21.302], [9.673, 2.774, 17.87], [5.538, 9.376, 22.761], [1.848, 4.234, 17.285], [6.914, 5.878, 21.299], [2.958, 2.623, 16.425], [8.03, 4.129, 21.019], [6.106, 0.194, 16.971], [3.1, 5.878, 22.825], [5.341, 7.748, 18.721], [6.917, 9.38, 21.297], [1.356, 2.317, 19.145], [7.356, 0.583, 14.259], [1.11, 9.879, 14.312], [9.194, 3.429, 14.256], [4.247, 7.623, 22.389], [1.662, 5.873, 21.301], [8.351, 9.379, 22.825], [2.947, 5.912, 17.446], [0.289, 5.88, 22.773], [6.914, 2.379, 21.304], [1.116, 1.838, 16.29], [9.307, 8.898, 18.304], [0.834, 9.825, 16.345], [4.544, 4.594, 16.643], [6.725, 9.397, 19.079], [4.054, 7.647, 17.1], [7.088, 4.688, 17.293], [2.581, 3.813, 14.753], [8.35, 2.378, 22.833], [5.538, 5.877, 22.765], [0.29, 2.375, 22.776], [2.779, 4.124, 21.016], [0.328, 8.996, 9.919], [6.48, 2.344, 19.178], [5.387, 8.129, 14.506], [10.154, 8.197, 15.889], [7.178, 7.736, 14.675], [8.059, 7.919, 13.12], [9.866, 8.322, 11.296], [7.882, 9.504, 17.444], [0.673, 1.584, 12.279], [3.293, 0.614, 17.277], [5.981, 1.099, 15.36], [8.562, 9.412, 10.45], [8.884, 0.577, 16.878], [10.31, 0.813, 13.906], [7.332, 5.971, 14.946], [9.217, 4.27, 12.709], [6.975, 2.625, 15.659], [1.439, 7.349, 17.092]]}, "structure_after_r2SCAN": {"cell_angstrom": [10.5, 10.5, 28.0], "elements": "Si Si O O O O O Si O O Si O O O Si O O O Si O O Si Si O O O O Si O O O O Si O Si O Si O Si O O O O O Si O Si Si Si O O Si Si O O O O O O Si O O O O O Si O Si Si O Si O O O O Hf O Hf Hf Hf O O O O O O Hf Hf Hf O O O Hf Hf Hf O O O O O Hf O O O O Hf Hf O O Hf O Hf O O O Hf Hf O O O Hf Hf O O Hf O Hf Hf O Hf O Hf O O O O O O O O O O O O Li O O Li Ti O O Ti Li O Ti Li O O O Ti O O", "tags": "000111010100000011001001000110110001111011011111100000000101101100010110222122122112112112122112112122221111222212121212121111222122111111112222111111111111111111", "positions_angstrom": [[7.484, 8.54, 6.132], [7.099, 0.85, 6.12], [1.597, 6.34, 5.789], [4.66, 10.289, 11.565], [5.909, 2.337, 11.255], [8.416, 8.29, 15.413], [4.735, 9.194, 8.798], [3.251, 9.428, 11.672], [6.748, 2.186, 5.254], [7.555, 4.31, 11.949], [2.865, 2.581, 6.256], [6.34, 3.605, 7.364], [8.898, 7.745, 6.178], [1.711, 3.65, 5.82], [1.023, 4.974, 6.431], [5.766, 0.5, 7.02], [3.58, 6.128, 14.346], [5.153, 4.189, 13.446], [5.43, 6.338, 5.895], [4.28, 2.982, 5.616], [7.974, 2.786, 9.825], [6.027, 9.98, 8.27], [9.657, 0.68, 7.95], [9.946, 2.942, 11.496], [5.428, 6.012, 7.51], [2.886, 7.628, 7.746], [1.308, 4.886, 8.033], [3.609, 4.599, 13.649], [1.519, 5.908, 10.299], [9.919, 5.189, 6.239], [6.409, 0.308, 9.629], [9.985, 5.821, 12.747], [6.574, 5.019, 8.147], [10.076, 2.051, 8.745], [5.82, 3.424, 5.823], [1.846, 3.14, 10.342], [5.277, 0.969, 10.632], [2.83, 4.844, 12.246], [9.821, 7.469, 12.464], [6.456, 7.503, 5.465], [3.957, 1.512, 9.882], [9.781, 4.666, 9.58], [7.07, 8.876, 7.68], [3.6, 8.034, 12.424], [6.86, 3.545, 10.703], [6.364, 4.744, 9.718], [2.48, 4.665, 10.728], [7.912, 5.507, 17.539], [3.949, 7.708, 13.993], [3.097, 2.569, 7.856], [2.08, 8.963, 5.66], [1.762, 10.338, 6.49], [2.645, 7.499, 6.141], [8.332, 1.097, 7.14], [2.472, 10.2, 7.934], [7.482, 9.965, 5.32], [10.321, 6.966, 8.19], [2.611, 8.954, 10.198], [4.007, 6.961, 5.452], [0.433, 5.705, 9.116], [2.12, 10.295, 12.439], [2.395, 1.121, 5.736], [9.535, 10.047, 9.062], [3.78, 4.326, 9.771], [0.201, 0.15, 6.82], [9.241, 6.435, 7.068], [7.943, 5.784, 7.76], [9.561, 3.067, 9.879], [3.154, 8.936, 8.668], [3.004, 8.729, 14.836], [3.187, 2.831, 9.405], [5.884, 4.93, 5.167], [5.595, 3.519, 20.4], [5.597, 7.02, 20.393], [8.123, 0.026, 20.594], [0.449, 7.002, 18.325], [8.12, 7.024, 20.591], [4.339, 0.019, 21.977], [5.183, 0.162, 18.281], [9.588, 3.522, 21.989], [2.869, 7.016, 20.584], [4.415, 5.245, 18.437], [6.956, 5.302, 18.855], [0.348, 0.032, 20.396], [7.175, 6.887, 17.048], [1.537, 5.266, 18.769], [4.34, 3.517, 21.982], [8.851, 1.418, 15.091], [2.871, 8.641, 17.008], [5.628, 1.771, 22.357], [0.22, 8.246, 13.61], [0.344, 3.52, 20.406], [9.589, 7.023, 21.978], [6.501, 3.962, 14.889], [0.511, 3.5, 18.165], [3.189, 1.765, 22.412], [1.58, 8.674, 18.664], [4.442, 1.203, 14.624], [0.38, 8.774, 22.34], [4.343, 2.085, 17.837], [1.757, 8.77, 20.873], [0.346, 7.018, 20.395], [2.873, 0.022, 20.586], [3.19, 8.767, 22.398], [9.514, 5.401, 17.779], [0.452, 0.449, 17.34], [5.734, 3.483, 18.181], [4.302, 8.777, 18.57], [8.439, 5.278, 22.41], [9.592, 0.023, 21.98], [5.599, 0.03, 20.398], [1.753, 1.77, 20.886], [9.997, 2.292, 16.868], [5.628, 8.77, 22.344], [2.076, 3.608, 16.958], [7.005, 5.272, 20.882], [3.245, 2.066, 16.016], [8.12, 3.523, 20.603], [6.211, -0.458, 16.601], [3.19, 5.272, 22.408], [5.488, 7.146, 18.324], [7.007, 8.774, 20.881], [1.305, 1.734, 18.69], [7.531, 0.214, 14.038], [1.205, 9.928, 14.259], [8.713, 3.305, 14.221], [4.337, 7.017, 21.972], [1.752, 5.267, 20.885], [8.441, 8.773, 22.409], [3.186, 5.319, 16.878], [0.379, 5.274, 22.356], [7.004, 1.773, 20.888], [1.523, 1.079, 15.683], [9.41, 8.214, 17.974], [0.876, 9.262, 16.204], [4.842, 4.014, 16.202], [6.844, 8.827, 18.714], [4.252, 7.118, 16.706], [7.351, 4.178, 16.806], [2.802, 3.571, 14.55], [8.441, 1.772, 22.416], [5.628, 5.271, 22.349], [0.38, 1.769, 22.359], [2.869, 3.518, 20.6], [0.39, 8.911, 9.696], [6.652, 1.754, 18.749], [5.518, 8.074, 14.22], [10.348, 7.772, 15.442], [7.292, 7.481, 14.249], [8.211, 7.761, 12.72], [10.076, 7.93, 10.968], [8.026, 8.929, 17.146], [0.583, 1.464, 12.189], [3.442, 0.055, 17.023], [6.036, 0.452, 14.997], [8.664, 9.066, 10.356], [9.0, 0.052, 16.716], [10.244, 0.734, 13.804], [7.377, 5.714, 14.486], [9.17, 4.2, 12.71], [6.848, 2.032, 15.568], [1.654, 6.767, 16.694]]}, "run_times": ["melt and quench of 2 cells with the learned potential PET-MAD, 64 runs (162 atoms): 2,114 to 5,623 s each on 4 vCPUs (AMD EPYC, Intel Xeon).", "r²SCAN relaxation, 128 runs (162 atoms): 72 to 1,006 s each on 16 vCPUs (AMD EPYC, Intel Xeon).", "HSE06 single point, 4 runs (162 atoms): 407 to 1,090 s each on 16 vCPUs (AMD EPYC, Intel Xeon)."]}